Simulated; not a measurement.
{"property": "core-level binding energies and their shifts (XPS)", "surface": "bare Co(0001)", "species": "SiH3(NSi2H6) (trisilylamine), after a reaction on the surface. It is split into H8NSi3 (bonded to the surface's Co) and H (bonded to the surface's Co). Within the adsorbate 1 Si–H bond opened.", "structure_from": "r²SCAN+rVV10 in our DFT code relaxed it, after a search with a learned potential. That search was for the whole adsorbate and met this product on the way, so other products may lie lower, and the barrier to it wasn't calculated. In that functional it lies at -4.49 eV from the clean slab and the free adsorbate.", "series": ["Core levels of the products of the adsorption of the monoaminosilanes on bare Co(0001), changing the amino group", "Core levels of the products of the adsorption of SiH3(NSi2H6) on the close-packed faces of bare metals, changing the metal", "Core levels of the products of the adsorption of SiH3(NSi2H6) on the metals, nitrides and oxides that meet in selective deposition, changing the surface"], "slab": "The slab was cut from the bulk crystal, with 4 atomic layers. The lowest 2 are held at the bulk's places. Here its cell has 64 Co, 3 Si, 9 H and N in all, on 0.84 nm², which makes 1.19 of the added species per nm².", "definition": "A binding energy is the energy that takes one electron out of that atom's core shell, with the other electrons relaxed and the nuclei held, as in the main line of an X-ray photoelectron spectrum (XPS). It counts from the Fermi level. For a shift from a gas, the clean face's work function is added. A shift is this line less the other, so that a positive one is a higher binding energy. Its initial-state part is the change in the depth of the shell's Kohn–Sham level without a hole, and its final-state part is the rest, which is negative where the hole is better screened. Satellites, multiplets and vibrations are left out.", "method": "Plane-wave PAW DFT in VASP 6.6.1, in r²SCAN, RPBE and PBEsol, all on that one structure, with a cutoff of 450 eV, real-space projectors, Gaussian smearing of 0.15 eV, a shifted 3×3 mesh, and the Coulomb kernel cut off across the vacuum. The PAW files are Co, Si_GW, H and N_GW. Each energy is the difference of two self-consistent total energies, with and without the hole (ΔSCF). The hole is spherical and has no spin, and the rest of the core is frozen. The runs are spin-polarised, with a free moment. The electron goes to the Fermi level. Our own classical correction, for a charge and its mirror image with the calculated dipole, takes out the repulsion of the hole's periodic images. Charges are Bader's, from critic2, and count the hole's own. They're only a rough guide to a shift, since a hole makes its atom's basin swell, and the border between two atoms of one element moves easily. So a species' gain of Bader electrons overstates what the hole draws from the slab, most of all where its atom is bonded to the surface. A bond here is a distance within about 0.4 Å of the sum of two covalent radii. For H that is 0.3 Å, but one of the species' that bridges to the surface stays bonded until it's about a fifth further off than in the free molecule.", "scale": "The calculation gives only differences, so each functional is made to match one measured line of each element, which no shift depends on: Si 2p3/2 at 107.1 eV in SiH4 gas (our estimate from the 107.3 eV that Ozaki et al., 2016 give for Si 2p, which we take for the doublet's centre); N 1s at 405.52 eV in NH3 gas (as given by Jana and Herbert, 2023); Co 2p3/2 at 778.06 eV from the Fermi level in CoTe₂ (as given by Shelke et al., 2025).", "known_errors": "Our lab check was on faces of metals, clean and with atoms or small molecules. r²SCAN missed 19 measured shifts of the substrate's own top atoms by 0.07 eV on average, or 20% of their mean size (RPBE by 0.06 eV and PBEsol by 0.06 eV), and by 0.1 at most, and had the right sign in 15 of the 15 of 0.2 eV or more. It missed 34 binding energies by 0.20 eV on average, or 0.05% (RPBE by 0.26 eV and PBEsol by 0.27 eV), and by 0.7 at most. In a change of those from one species or surface to another it missed by 0.29 eV, or 23% of the changes' mean size. That met our own marks. It had no case like this one, with such a species on this sort of substrate, so these values' errors may be larger. The scale of Co is set in a metallic crystal, and carries over to other materials less well. On such scales r²SCAN's binding energies of gases were off from measurements by -0.1 to +0.1 eV for Sn, -1.2 to -0.3 eV for Ti, -1.1 to -0.3 eV for Cr, +0.3 to +0.4 eV for Fe and +0.2 to +0.9 eV for Co (at most 0.3%), and no other element was tested. A distance between such a line and another element's has that error too, and shifts between like compounds should be surer. On the molecules by which we chose the PAW files, r²SCAN's shifts differed on average from those of all-electron PySCF, whose whole core relaxes, by 0.18 eV for Si (7%; 6 molecules; 0.11 eV in the final-state part alone), 0.04 eV for N (1%; 8 molecules; 0.02 eV in the final-state part alone) and 0.04 eV for Co (5%; 2 molecules; 0.17 eV in the final-state part alone). In tests on Al, Cu or Ru, a line moved by 0.02 eV on average and 0.07 at most with the holes twice as far apart, at the same coverage (6 holes, in PBEsol); by 0.01 eV on average and 0.02 at most with a finer k-mesh (6 holes, in PBEsol); by 0.04 eV on average and 0.14 at most with a cutoff of 600 eV and exact projectors (6 holes, in r²SCAN). At the top of a tall species the holes' distance moved one by 0.11 eV. No thicker slab of a metal was tested. No shift of a surface species from a free molecule was checked against measurements, and such a one also has the error of the face's vacuum level. The lines are for this coverage, and include the field of the species in the other cells. In three PBEsol tests outside metals, a quarter of the coverage moved a line by 0.14 to 0.37 eV, or 14 to 27% of the species' change to the vacuum level. A line also depends on its structure: bonds 0.02 Å shorter moved one molecule's Hf 4f by 0.22 eV.", "substrate": {"about": "Its own lines are of a hole in a supercell of 36 atoms of the bulk crystal, at the slab's calculated lattice. The scales' crystals have lattices of their own, so even a pure metal's line can differ a little from the one that sets its scale.", "binding_energy_eV": {"Co 2p3/2": {"r²SCAN": 778.42, "RPBE": 778.29, "PBEsol": 778.35}}, "clean_face's_work_function_eV": {"r²SCAN": 5.01, "RPBE": 4.78, "PBEsol": 5.1}, "work_function_with_the_species_in_r²SCAN_eV": 4.45}, "lines": [{"line": "Si 2p3/2", "atom": "Si1", "which_is": "Si in H8NSi3, bonded to 2 H and N, and to 3 Co of the surface", "atoms_like_it_with_itself": 1, "bond_lengths_ang": {"H": [1.48, 1.6], "N": [1.78], "surface Co": [2.27, 2.34, 2.51]}, "height_over_the_clean_face's_outermost_heavy_atom_ang": 1.9, "binding_energy_eV": {"r²SCAN": 100.03, "RPBE": 100.08, "PBEsol": 100.09}, "shifts": [{"from": "free SiH3(NSi2H6)'s Si bonded to 3 H and N", "eV": {"r²SCAN": -2.11, "RPBE": -2.22, "PBEsol": -1.91}, "initial-state_part_in_r²SCAN_eV": 1.11, "final-state_part_in_r²SCAN_eV": -3.22}], "in_r²SCAN": {"bader_charge_without_and_with_the_hole_e": [2.05, 1.14], "species'_gain_of_bader_electrons_with_the_hole": 1.19, "range_of_the_like_atoms'_initial-state_shifts_from_this_one_eV": [0.0, 0.19], "correction_for_the_hole's_images_already_included_eV": -0.01}}, {"line": "N 1s", "atom": "N2", "which_is": "N in H8NSi3, bonded to 3 Si, and to Co of the surface", "atoms_like_it_with_itself": 1, "bond_lengths_ang": {"Si": [1.78, 1.78, 1.79], "surface Co": [2.23]}, "height_over_the_clean_face's_outermost_heavy_atom_ang": 2.2, "binding_energy_eV": {"r²SCAN": 397.2, "RPBE": 397.24, "PBEsol": 397.39}, "shifts": [{"from": "free SiH3(NSi2H6)'s N bonded to 3 Si", "eV": {"r²SCAN": -1.66, "RPBE": -1.78, "PBEsol": -1.51}, "initial-state_part_in_r²SCAN_eV": 1.26, "final-state_part_in_r²SCAN_eV": -2.92}], "in_r²SCAN": {"bader_charge_without_and_with_the_hole_e": [-2.22, -1.74], "species'_gain_of_bader_electrons_with_the_hole": 0.94, "correction_for_the_hole's_images_already_included_eV": -0.01}}, {"line": "Si 2p3/2", "atom": "Si3", "which_is": "Si in H8NSi3, bonded to 3 H and N, and to 3 Co of the surface", "atoms_like_it_with_itself": 1, "bond_lengths_ang": {"H": [1.48, 1.72, 1.72], "N": [1.79], "surface Co": [2.27, 2.31, 2.66]}, "height_over_the_clean_face's_outermost_heavy_atom_ang": 2.0, "binding_energy_eV": {"r²SCAN": 100.4, "RPBE": 100.41, "PBEsol": 100.39}, "shifts": [{"from": "free SiH3(NSi2H6)'s Si bonded to 3 H and N", "eV": {"r²SCAN": -1.74, "RPBE": -1.89, "PBEsol": -1.61}, "initial-state_part_in_r²SCAN_eV": 1.32, "final-state_part_in_r²SCAN_eV": -3.06}], "in_r²SCAN": {"bader_charge_without_and_with_the_hole_e": [2.22, 1.19], "species'_gain_of_bader_electrons_with_the_hole": 1.11, "correction_for_the_hole's_images_already_included_eV": -0.01}}, {"line": "Co 2p3/2", "atom": "Co4", "which_is": "surface Co bonded to 9 Co, and to N and 3 Si of the species", "atoms_like_it_with_itself": 1, "bond_lengths_ang": {"Co": "2.38 to 2.53", "species N": [2.23], "species Si": [2.51, 2.66, 2.66]}, "height_over_the_clean_face's_outermost_heavy_atom_ang": 0.0, "doubt": "The atom has a moment, so its measured line is split by the hole's spin, and this is only about the mean of those parts.", "binding_energy_eV": {"r²SCAN": 778.48, "RPBE": 778.28, "PBEsol": 778.33}, "shifts": [{"from": "the substrate's own line", "eV": {"r²SCAN": 0.06, "RPBE": -0.01, "PBEsol": -0.02}, "initial-state_part_in_r²SCAN_eV": 0.02, "final-state_part_in_r²SCAN_eV": 0.04}], "in_r²SCAN": {"bader_charge_without_and_with_the_hole_e": [0.14, 0.03], "moment_without_and_with_the_hole_muB": [1.82, 0.53], "correction_for_the_hole's_images_already_included_eV": 0.0}}, {"line": "Co 2p3/2", "atom": "Co5", "which_is": "surface Co bonded to H and 9 Co", "atoms_like_it_with_itself": 2, "bond_lengths_ang": {"H": [1.8], "Co": "2.40 to 2.48"}, "height_over_the_clean_face's_outermost_heavy_atom_ang": 0.0, "doubt": "The atom has a moment, so its measured line is split by the hole's spin, and this is only about the mean of those parts.", "binding_energy_eV": {"r²SCAN": 778.34, "RPBE": 778.14, "PBEsol": 778.19}, "shifts": [{"from": "the substrate's own line", "eV": {"r²SCAN": -0.07, "RPBE": -0.15, "PBEsol": -0.16}, "initial-state_part_in_r²SCAN_eV": -0.05, "final-state_part_in_r²SCAN_eV": -0.02}], "in_r²SCAN": {"bader_charge_without_and_with_the_hole_e": [0.08, -0.04], "moment_without_and_with_the_hole_muB": [1.84, 0.48], "correction_for_the_hole's_images_already_included_eV": 0.0}}, {"line": "Co 2p3/2", "atom": "Co6", "which_is": "surface Co bonded to H and 9 Co, and to Si of the species", "atoms_like_it_with_itself": 6, "bond_lengths_ang": {"H": [1.59], "Co": "2.40 to 2.54", "species Si": [2.27]}, "height_over_the_clean_face's_outermost_heavy_atom_ang": 0.1, "doubt": "The atom has a moment, so its measured line is split by the hole's spin, and this is only about the mean of those parts.", "binding_energy_eV": {"r²SCAN": 778.49, "RPBE": 778.35, "PBEsol": 778.38}, "shifts": [{"from": "the substrate's own line", "eV": {"r²SCAN": 0.07, "RPBE": 0.06, "PBEsol": 0.03}, "initial-state_part_in_r²SCAN_eV": -0.1, "final-state_part_in_r²SCAN_eV": 0.17}], "in_r²SCAN": {"bader_charge_without_and_with_the_hole_e": [-0.11, -0.16], "moment_without_and_with_the_hole_muB": [1.44, 0.33], "range_of_the_like_atoms'_initial-state_shifts_from_this_one_eV": [-0.02, 0.04], "correction_for_the_hole's_images_already_included_eV": 0.0}}], "agreement_of_the_functionals": {"shifts_whose_sign_they_agree_on": 3, "shifts_whose_sign_they_disagree_on": 0, "other_shifts_within_0.1_eV_of_zero_in_one_or_more": 3, "their_mean_span": "0.18 eV, or 19% of the shifts' mean size"}, "clean_face's_top_atoms'_binding_energies_in_r²SCAN_eV": ["Co bonded to 9 Co, 0.0 Å deep: 778.28", "Co bonded to 12 Co, 1.9 Å deep: 778.47"], "structure": {"about": "In Å, with z along the outward normal. The atoms with lines are numbered, and the rest of the species and the slab's nearest atoms follow.", "cell_ang": [[9.853, 0.0, 0.0], [-4.927, 8.533, 0.0], [0.0, 0.0, 20.0]], "atoms": ["Si1 0.00 0.00 0.00", "N2 -1.57 0.77 0.31", "Si3 -1.53 2.54 0.03", "Co4 -1.45 0.73 -1.92", "Co5 -2.63 7.11 -1.92", "Co6 -2.71 2.93 -1.87", "Si -3.05 -0.16 0.00", "H -3.67 -0.55 1.29", "H -2.56 -1.79 -0.33", "H -4.27 0.98 -0.35", "H -3.15 3.01 -0.35", "H -1.55 3.25 1.33", "H 0.14 2.84 -0.25", "H 0.82 0.12 1.23", "H -0.25 -1.58 -0.10", "Co -2.72 -1.45 -1.86", "Co -0.18 2.88 -1.81", "Co -3.97 0.72 -1.89", "Co -0.19 -1.45 -1.83", "H -2.64 8.61 -0.93", "Co 1.06 0.71 -1.88", "Co -1.45 -0.70 -3.82", "Co -0.21 1.45 -3.83", "Co -2.69 1.45 -3.83", "Co -2.68 5.71 -3.87", "Co -1.45 7.85 -3.88", "Co -3.90 5.01 -1.96", "Co -0.23 7.10 -1.96", "Co -1.44 5.02 -1.95", "Co -1.45 3.56 -3.84", "Co -3.91 3.58 -3.87", "Co -3.94 7.84 -3.83", "Co -5.14 2.86 -1.96", "Co -1.43 9.27 -1.94", "Co -1.45 -3.55 -1.96", "Co 2.25 2.86 -1.96", "Co 1.01 4.99 -1.95", "Co -0.22 5.71 -3.88", "Co 1.02 7.85 -3.86"]}, "run_times": ["the ground state of a slab in VASP, in PBEsol and then RPBE and then r²SCAN (77 atoms): 6,566 s on 16 vCPUs (AMD EPYC).", "a core hole of a slab in VASP, in PBEsol and then RPBE and then r²SCAN, 6 runs (77 atoms): 3,556 to 8,467 s each on 16 vCPUs (AMD EPYC, Intel Xeon)."]}